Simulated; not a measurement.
{"formula": "ZnInGaO4", "space_group": "Cmcm", "property": "band gap under pressure", "method": {"name": "r²SCAN, from cells of slightly less and more volume with the shape and atoms relaxed, at 0 K", "program": "dft", "known_error": "In our tests of r²SCAN on nine mostly stiff crystals without moments, the gap's dE/d ln V was on average 1.0 eV from the measured one and its dE/dP 7 meV per GPa, though a soft crystal's error per GPa can be many times that."}, "notes": ["The remaining notes are on the crystal's structure and ground state.", "The gap of an oxide of Zn, Cd, In or tetravalent Sn in r²SCAN is often half the real one."], "caution": "The crystal's structure or ground state is in some doubt; see the notes after the results.", "structure": {"cell": {"a": 5.797, "b": 8.96, "c": 6.419}, "sites": [["Zn", "4c", 0, 0.3383, 0.25], ["In", "4a", 0, 0, 0], ["Ga", "4c", 0, 0.6536, 0.25], ["O", "8f", 0, 0.2367, 0.5119], ["O", "8g", 0.2389, 0.5086, 0.25]], "relaxed_in": "r²SCAN", "starting_structure": "a calculated one from the Alexandria database"}, "values": {"gap_slope_with_pressure_meV_per_GPa": 31.8, "gap_slope_with_log_volume_eV": -5.25, "least_direct_gap_slope_with_log_volume_eV": -5.37, "hydrostatic_bulk_modulus_GPa": 165}, "ground_state": {"method": "r²SCAN", "program": "dft", "energy_above_hull_meV_per_atom": 62, "band_gap_eV": 1.59, "magnetic_order": "none"}, "notes_on_the_results": {"notes": ["With 2% less and more volume (steps of 0.02 in ln V), and the shape and atoms relaxed, the pressure changes by +3.45 and −3.16 GPa, which is a bulk modulus of 165 GPa. Each 1% of volume changes a by 0.49%, b by 0.24% and c by 0.26%.", "The r²SCAN gap changes by +106 meV when squeezed and by −105 meV when stretched, so dE/d ln V is −5.25 eV and dE/dP is 31.8 meV per GPa.", "The least direct gap changes by +108 meV when squeezed and by −107 meV when stretched, so its dE/d ln V is −5.37 eV and its dE/dP is 32.5 meV per GPa.", "The remaining notes are on the crystal's structure and ground state.", "Another structure of this formula, one from the Materials Project in space group R3m, lies 40 meV per atom below the crystal."]}, "run_times": {"this_property": ["r²SCAN relaxation in a fixed cell, 6 runs (14 atoms, 240 k-points): from 8 s (2 steps) to 14 s (5 steps) on 16 vCPUs (AMD EPYC), summing to 62 s.", "r²SCAN single point with band energies, 3 runs (14 atoms, 60 k-points, bands at 32 k-points): 7 to 11 s each on 4 vCPUs (AMD EPYC), summing to 26 s.", "Together these used 18 vCPU-minutes."]}}